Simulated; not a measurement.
{"formula": "SrMnGe", "space_group": "P4/nmm", "property": "electronic permittivity and Born charges", "method": {"name": "HSE06 perturbation theory, with the ions held, on the structure from r²SCAN+rVV10, in its magnetic order", "program": "dft", "known_error": "In our tests of HSE06 on 15 magnetic insulators, beside four in which it gave no value or didn't finish, the electronic permittivity was typically 6% from the measured one, and no crystal's mean error was much over 10%, except in two compounds of Eu, whose values were 20 and 51% too high."}, "notes": ["The structure's stability wasn't tested in HSE06.", "The remaining notes are on the crystal's structure and ground state.", "A crystal with this formula and space group has been made, but this one began from another, predicted structure, and needn't have the same arrangement of atoms.", "r²SCAN+rVV10 can choose the wrong magnetic order, or give one to a crystal that really has none."], "caution": "Some of these results are doubtful; see the notes after them.", "values": {"electronic_permittivity": null, "refractive_index": null, "principal_refractive_indices": null, "birefringence": null, "reflectance_below_the_gap": null, "electronic_polarisability_Å3_per_formula_unit": null, "electronic_permittivity_tensor": null, "born_charges_e": null}, "structure": {"origin_choice": 2, "cell": {"a": 4.378, "c": 7.426}, "sites": [["Sr", "2c", 0.25, 0.25, 0.3306], ["Mn", "2a", 0.75, 0.25, 0], ["Ge", "2c", 0.25, 0.25, 0.7976]], "relaxed_in": "r²SCAN+rVV10", "starting_structure": "a guess, made by putting other elements into a structure that a learned potential had relaxed, and scaling its cell"}, "ground_state": {"method": "r²SCAN+rVV10", "program": "dft", "energy_above_hull_meV_per_atom": 0, "magnetic_order": "antiferromagnetic"}, "notes_on_the_results": {"notes": ["The numbers that follow are only as calculated, and are too unsure to count as results. The response to a field didn't converge with the k-points of our usual mesh, and a run on a finer one gave no result. The DFT code puts the error of ε∞ at 1.1. In HSE06 the least direct gap is under our limit of 0.3 eV, below which the response to a field may not be converged.", "Electronic permittivity ε∞, with the ions held: 16.19 in the plane of a and b and 12.39 along c, with a mean of 14.92. Well below the gap and above the vibrations, the mean gives a refractive index of 3.863, and the birefringence is 0.505, with the lower index for a field along c.", "Born charges in e, as means over directions: Sr +2.46, Mn +0.81 (principal values +0.15, +1.13 and +1.13), Ge −3.27 (principal values −3.57, −3.57 and −2.65).", "Where the gap without exact exchange is narrow or closed, as it is here, HSE06's electronic permittivity can be far off.", "The remaining notes are on the crystal's structure and ground state.", "The crystal's relaxation moved far from the starting structure.", "The crystal's strongest bonds, judged by their lengths, formed layers before its relaxation, and now form a three-dimensional network.", "Calculated moments can open a gap as narrow as this crystal's in one that is really a metal, as r²SCAN's do in TaSe₂, though a real gap may also be wider."]}, "run_times": {"this_property": ["HSE06 single point (12 atoms, 32 k-points, spin-polarised): 28 s on 16 vCPUs (AMD EPYC).", "HSE06 DFPT permittivity and Born charges with their ground state (12 atoms, 32 k-points, 1,536-point k-mesh for the field's response in a reduced basis, 9-point k-mesh for the exact exchange in that response, spin-polarised): 54 min on 32 vCPUs (Intel Xeon).", "HSE06 DFPT permittivity and Born charges with their ground state, unfinished (12 atoms, 128 k-points, spin-polarised): 10 h on 32 vCPUs (Intel Xeon).", "Together these used 349 vCPU-hours."]}}